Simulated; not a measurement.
{"formula": "PbUO4", "space_group": "Pbcm", "property": "point defect", "of": {"defect": "Tl on Pb's site"}, "method": {"name": "r²SCAN supercell at one k-point, searched from several starting structures in PBEsol, corrected for its size, and set against HSE06's band edges", "program": "VASP 6.6.1, with our DFT code for the band edges and the permittivity, and pydefect 0.10.1 for the correction", "known_error": "Twenty-four acceptors' levels were 0.26 eV from measured ones on average, and mostly too deep; formation energies were 0.5 eV off for Schottky and Frenkel pairs, nearly all in halides, and a like calculation of neutral oxygen vacancies was 0.8 eV off."}, "notes": ["Charges from +1 to −1 were calculated, in a supercell of 48 atoms whose images lie 9.7 Å apart. There, at one mean-value k-point, away from Γ, VASP relaxed nine defect structures with PBEsol, and then, with r²SCAN, the best at each charge that the defect held. A relaxation stops, often at its first step in the second functional, once it is predicted to gain under 4 meV more in the first or 8 meV in the second, and that gain is counted. One that runs out of steps may have up to 50 meV left. The size correction (after Kumagai and Oba) uses a static permittivity of 24 to 52 by axis.", "Only the nearest neighbours are listed, so longer bonds may be left out. In such a compound of Pb, HSE06's gap may be too wide as well as too narrow, and the levels' depths err with it. The edges' error also passes into the formation energies of charged states, and of those with a shallow or localised carrier.", "The remaining notes are on the crystal's structure and ground state.", "Where empty 5f levels set the gap, that in r²SCAN can be far narrower than a hybrid functional's, and we haven't tested it against measurement.", "With spin–orbit coupling a gap in r²SCAN is usually too narrow, so it needn't be nearer the real one than the gap without."], "structure": {"cell": {"a": 5.586, "b": 7.98, "c": 8.248}, "sites": [["Pb", "4d", 0.4947, 0.2049, 0.25], ["U", "4a", 0, 0, 0], ["O", "4c", 0.8425, 0.25, 0], ["O", "4d", 0.1357, 0.0395, 0.25], ["O", "8e", 0.2963, 0.0863, 0.5782]], "relaxed_in": "r²SCAN", "starting_structure": "a calculated one from the Materials Project"}, "values": {"host_band_gap_eV": 3.14, "stable_charges": [1, -1], "transition_levels": [{"charges": "+1/-1", "above_valence_band_eV": 0.93, "below_conduction_band_eV": 2.21}], "formation_energy_with_fermi_level_at_valence_band_top_eV": {"+1": 0.11, "0": 1.28, "-1": 1.97}, "formation_energy_with_fermi_level_in_mid_gap_eV": 0.4, "growth_for_these_energies": {"favours_the_defect": "most", "chemical_potentials_from_elements_at_0_K_eV": {"Tl": -1.17, "Pb": -1.97}, "in_equilibrium_with": ["O₂ gas at 1000 K and 1 bar", "solid Tl₂U₂O₇ (structure by analogy)"]}}, "ground_state": {"method": "r²SCAN", "program": "our DFT code", "energy_above_hull_meV_per_atom": 0, "magnetic_order": "none"}, "notes_on_the_results": {"notes": ["Aligned by the mean electrostatic potential, HSE06's valence-band top lies 0.54 eV below r²SCAN's, and its conduction-band bottom 0.92 eV above r²SCAN's, whose gap is 1.68 eV with the supercell's settings. These values leave out spin–orbit coupling, which narrows the ground state's gap by 0.31 eV. Unless it is said below, a deep level stays put while those edges move, so its depth changes by that edge's shift.", "The level (+1/−1) takes more than one electron at once (negative U), and there the charge 0 lies 0.25 eV higher.", "At a charge of −1, it has 9 O at 2.65 to 3.17 Å, where Pb had 9 O at 2.40 to 3.07 Å. At a charge of +1, it has 5 O at 2.27 to 2.36 Å, where Pb had 5 O at 2.40 to 2.86 Å.", "The following capture's numbers are only for information, and aren't settled, since its level may in truth be shallow. At a charge of 0 the defect can capture an electron from the conduction-band bottom, which frees 2.45 eV. The atoms then move, by 4.1 amu^½ Å in mass-weighted distance, and give 0.78 eV to phonons, so the emission peaks at 1.67 eV. Of that relaxation, 0.30 eV is the correction for the cell's size, mostly for the ions' polarisation beyond it. The motion and its forces are only those within the cell. By the forces that set off that motion, the phonons' mean energy is 46 meV, and so the Huang–Rhys factor is 17. That makes the band 0.45 eV wide at half its height in the cold, and 0.53 eV at 300 K. The two states' parabolas cross 0.89 eV up, which is the classical barrier to capture without light. Any error in HSE06's gap passes into these energies. This capture is at the level (0/−1), 0.68 eV above the valence-band top and 2.45 eV below the conduction-band bottom. That isn't among the levels above, since the state at a charge of 0 misses being stable by 0.25 eV where it comes nearest. In that state, with one unpaired electron and 48% of the atoms' spin on one Tl and one O, it has 7 O at 2.50 to 3.02 Å, where Pb had 7 O at 2.40 to 2.96 Å.", "At a charge of +1 at least one starting structure didn't settle, or rearranged the whole cell, and is left out. Spin–orbit coupling is left out, and could move a level in the 6p shell of Tl by half an eV or more, though hardly one in its 6s shell. Much of the conduction-band bottom lies on U, whose 5f levels r²SCAN misplaces, so the defect's levels are less sure than usual.", "O₂ is taken as no richer than at 1000 K and 1 bar, and all else is at 0 K. With the Fermi level less than 1.17 eV below the conduction-band bottom its energy is below zero, so it would form until it had pushed the Fermi level back."]}, "run_times": {"this_property": ["Our DFT code, r²SCAN single point (24 atoms, 24 k-points): 27 s on 4 vCPUs (AMD EPYC).", "Our DFT code, HSE06 single point (24 atoms, 36 k-points): 97 s on 16 vCPUs (AMD EPYC).", "Our DFT code, r²SCAN single point with band energies (24 atoms, 54 k-points, bands at 4 k-points): 12 s on 4 vCPUs (AMD EPYC).", "Our DFT code, r²SCAN DFPT Γ-point phonons, permittivity and Born charges with their ground state (24 atoms, 48 k-points, 192-point k-mesh for the field's response in a reduced basis): 17 min on 16 vCPUs (AMD EPYC).", "pydefect, finite-size charge corrections, 11 runs: 2 to 3 s each on 4 vCPUs, summing to 27 s.", "Its runs, timed or not, include those on the perfect crystal, and any on an element, but not those behind its hull of competing phases."]}}